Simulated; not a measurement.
{"formula": "CaGeIrO5", "space_group": "C2/c", "property": "magnetic ground state among collinear orders", "method": {"name": "r²SCAN", "program": "dft", "known_error": "On insulators without a U in our tests, it told rightly whether a magnet has a net moment or is an antiferromagnet in 124 of 135, missed measured ordered moments by 0.4 μB on average, and gave an order to 9 of 22 that really have none. Its competing phases and elements may have used any of our builds. Put on one zero, their energies agreed within 0.13 meV per atom in nine of ten, but about one magnetic run in fifty ended in another state."}, "notes": ["The moments are spins alone, and a site's is that within a sphere whose radius is about 0.4 of its atom's shortest bond.", "The values with spin–orbit coupling rest on a further run, with no atom moved and the spins started along c. All the others leave it out.", "The ground state's two gaps alone don't show whether spin–orbit coupling has inverted the bands.", "With spin–orbit coupling a gap in r²SCAN is usually too narrow, unless the bands are inverted, so it needn't be nearer the real one than the gap without."], "caution": "Some of these results are doubtful; see the notes after them.", "values": {"magnetic_order": "antiferromagnetic", "kind_of_order_is_decided_in_this_method": true, "net_moment_μB_per_formula_unit": 0.0, "site_moments_μB": {"Ir": [0.2, -0.2]}, "with_spin_orbit": {"sizes_of_spin_moments_μB": {"Ir": 0.11}}, "without_it_on_the_same_k_points": {"sizes_of_spin_moments_μB": {"Ir": 0.21}}, "list_of_orders": [{"order": "spins opposed in all of the Ir–Ir pairs at 3.53 Å and all at 5.62 Å", "energy_meV_per_magnetic_atom": -16.5}, {"order": "spins opposed in all of the Ir–Ir pairs at 3.53 Å and half at 5.62 Å", "energy_meV_per_magnetic_atom": -16.3}, {"order": "the ground state's order (spins opposed in all of the Ir–Ir pairs at 3.53 Å and none at 5.62 Å)", "energy_meV_per_magnetic_atom": -13.0}, {"order": "no moments", "energy_meV_per_magnetic_atom": 0}]}, "structure": {"cell": {"a": 6.693, "b": 9.03, "c": 7.065, "beta": 114.79}, "sites": [["Ca", "4e", 0, 0.3369, 0.25], ["Ge", "4e", 0, 0.6877, 0.25], ["Ir", "4a", 0, 0, 0], ["O", "4e", 0, 0.0818, 0.25], ["O", "8f", 0.115, 0.2093, 0.6105], ["O", "8f", 0.1845, 0.438, 0.9307]], "relaxed_in": "r²SCAN", "starting_structure": "a calculated one from the Alexandria database"}, "ground_state": {"method": "r²SCAN", "program": "dft", "energy_above_hull_meV_per_atom": 50}, "notes_on_the_results": {"notes": ["By their coarse meshes of k-points, the list's energies can be several meV off.", "In a separate calculation of its elastic constants at 0 K, a strain lowered the structure's energy, so it came out mechanically unstable. These values are for it undistorted.", "Spins are opposed in all of the Ir–Ir pairs at 3.53 Å. The spins form alternating (001) layers, 3.2 Å apart.", "No state is clearly lower than this one, of those found from ten collinear starts. The list's distances and energies, per Ir, are from rougher runs with fewer k-points, on the structure relaxed from parallel spins. With the two compared states relaxed and with the full k-points, this state lies 13.6 meV per Ir below the state without moments.", "In r²SCAN, a gap as narrow as this crystal's is often half the real one, or less."]}}